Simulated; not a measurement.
{"series": "Guests making the same hops into vacancies of amorphous Ti₃₅Al₁₅N₅₀, in which only the guest changes", "guest": "Y", "host": "amorphous Ti₃₅Al₁₅N₅₀", "what": "One Y atom on a site of Ti, hopping into a vacancy of that site's element beside it. A real glass needn't diffuse by vacancies, which can close up, above all when it's warm.", "method": "Plane-wave PAW DFT in our DFT code, in neutral cells at the host's own lattice, with a Gaussian smearing of 0.1 eV and no vibrational terms. r²SCAN relaxed the atoms to about 0.025 eV/Å, and ran climbing-image elastic bands to 0.06, at the one k-point (¼, ¼, ¼) and without the program's default test that a top has only one unstable direction. Its energies are single points with a search for lower electronic states, on a shifted 2×2×2 mesh, with a smooth cutoff centred on 510 eV, and are extrapolated to no smearing. PBEsol and RPBE have the same structures, scaled to the host's volume in that functional, with no relaxation or search of their own, so a very low barrier can come out negative. They start from r²SCAN's state, or for a foreign guest from V to Ni afresh, with a moment on it.", "search": "The learned potential PET-MAD-S 1.6 tried 24 random vacancies, each with up to three of its nearest like atoms. 23 stayed open at both ends of a hop with a barrier, and each took its easiest such hop. r²SCAN ran 12 of them for the host's own atom, and these are among those that it confirmed. So they aren't a fair sample of all its sites, and probably favour that atom over a guest. A guest starts from that atom's band. The potential also relaxed three bowed paths for it, and r²SCAN ran the lowest that went another way, if that was about as low. Other neighbours' hops, and the vacancy's way back round the guest, weren't tried.", "definitions": "The substitution energy is that of exchanging a host atom for the guest, with both elements as reservoirs. It and the binding count from any lower state to which the host relaxed once its atom was put back (host_settled_by_eV). A vacancy's formation energy is against its own element too. The binding is positive where the guest makes the vacancy cheaper to form. The barrier is the path's top over its start. The activation over the host's own atom is the guest's barrier, less that atom's on the same hop and less the binding. An element's reference is its crystal, relaxed in each functional: hexagonal close-packed Y (μB an atom: 0.7 in r²SCAN, though the real metal is no magnet); hexagonal close-packed Ti. A rate is (kT/h) exp(−barrier/kT), with that prefactor assumed, for a guest that is already at the start. It ignores the hop back, and so is no rate of diffusion. Neighbours lie within 0.45 Å of the sum of the two covalent radii. Charges and volumes are Bader's, and are null where the program warned of unstable basins at or beside the guest, and for Be, whose charges proved erratic. Moments are Hirshfeld's, and in a host that is otherwise no magnet a small one on the cell alone may be an artefact. atoms_near lists those within 3.6 Å of the guest, by their x, y and z from it in Å. band is at the one k-point, and gives each image's distance of the guest from its start in Å, and its energy in eV. Of the other bands, an unfinished one was usually stopped as too high, so its top is no saddle, and one to no well ends under 0.05 eV below its top. band's_warnings are the program's own codes. estimated_change_at_a_relaxed_volume_eV comes from the pressures and the bulk modulus, and isn't included in any value.", "lab_check": "This sort of host hasn't been checked. In metallic glasses, changes between guests in the main method's mean activation over the host's own atom missed those in measured activation energies of diffusion by 105% of their size.", "known_errors": "Sites differ, and one guest's barriers in one host scatter by a median 60% of their mean. A missed path leaves a barrier too high. Twice as many bowed paths from another seed moved 48 barriers by a mean of 0.000 eV (0.0% of their mean size). Going from the one k-point to the mesh moved 1309 barriers of voids and vacancies by a mean of 0.05 eV (5% of their mean size), and a 3×3×3 mesh then moved 16 voids' barriers by a mean of 0.02 eV (1% of their mean size). VASP's r²SCAN, on the same structures, differed from 23 barriers by a mean of 0.005 eV (0.5% of their mean size). The test of a top's order left 13 voids' barriers unchanged, 12 of them in metallic glasses. Three more, in trial cells of nitrides, gave no comparison, as the repeat found a lower start. No larger cell was tried.", "the_host": {"cells": "3 periodic cells with no surface, chosen from four or five for a low energy and no strong Bragg peak, though so small a cell can be partly ordered or demixed. Learned potentials quenched them from the melt (NEP89, under 1 GPa, at about 400 K/ps; PET-MAD-S 1.6 at about 200 K/ps), with springs to keep hot anions from pairing. The learned PET-MAD-S 1.6 annealed each briefly and kept whichever of 430 or more local disturbances, swaps of unlike atoms among them, lowered it, and r²SCAN relaxed it to about zero stress. Such a glass can still settle further, and a deposited film can be more porous, less pure or crystalline.", "atoms_in_a_cell": {"Al": 18, "N": 60, "Ti": 42}, "in_r²SCAN_without_spin": {"density_g_cm3": 4.16, "one_cell's_rough_bulk_modulus_GPa": 170, "states_at_the_Fermi_level_per_eV_and_atom": 0.29, "mean_Bader_charges_e": {"Al": 2.34, "N": -1.94, "Ti": 1.77}}}, "over_the_hops": {"on_Ti_sites": {"substitution_energy_eV": {"count": 4, "mean": {"r²SCAN": 0.07, "PBEsol": 0.13, "RPBE": 0.07}, "r²SCAN's_range": [-0.24, 0.36], "r²SCAN's_standard_error": 0.13, "methods'_agreement_beyond_0.05_eV": {"on_each_member's_sign": {"agree": 3, "disagree": 0, "too_close_to_tell": 1}, "on_each_pair's_order": {"agree": 5, "disagree": 0, "too_close_to_tell": 1}}}, "binding_to_the_vacancy_eV": {"count": 1, "mean": {"r²SCAN": 0.98, "PBEsol": 1.07, "RPBE": 0.87}, "methods'_agreement_beyond_0.05_eV": {"on_each_member's_sign": {"agree": 1, "disagree": 0}}}, "barrier_eV": {"count": 2, "mean": {"r²SCAN": 0.44, "PBEsol": 0.38, "RPBE": 0.4}, "r²SCAN's_range": [0.28, 0.59], "r²SCAN's_standard_error": 0.15, "methods'_agreement_beyond_0.05_eV": {"on_each_member's_sign": {"agree": 2, "disagree": 0}, "on_each_pair's_order": {"agree": 0, "disagree": 1}}}, "activation_over_the_host's_own_atom_eV": {"count": 1, "mean": {"r²SCAN": -1.28, "PBEsol": -1.11, "RPBE": -1.17}, "methods'_agreement_beyond_0.05_eV": {"on_each_member's_sign": {"agree": 1, "disagree": 0}}}}}, "hops": [{"hop": 1, "cell": 1, "between_sites_of": "Ti", "no_barrier": "From both sites the guest relaxed to within 1 Å of one place, so it makes no hop between them.", "no_binding": "The guest's places with and without the vacancy are 1.4 Å apart, so the difference between two sites might count as binding.", "doubts": ["At the start, the guest lies over 1 Å from its place in the hop of the host's own atom."], "substitution_energy_eV": {"r²SCAN": 0.0, "PBEsol": -0.04, "RPBE": 0.02}, "barrier_of_the_host's_own_atom_eV": {"r²SCAN": 0.31, "PBEsol": 0.4, "RPBE": 0.37}, "vacancy's_formation_energy_with_no_guest_eV": {"r²SCAN": 3.22, "RPBE": 2.9}, "in_r²SCAN": {"with_no_vacancy": {"distance_from_the_site_Å": 0.5, "neighbours": {"Al": {"count": 1, "shortest_Å": 2.94, "mean_Å": 2.94}, "N": {"count": 5, "shortest_Å": 2.21, "mean_Å": 2.41}, "Ti": {"count": 10, "shortest_Å": 3.02, "mean_Å": 3.31}}, "charge_e": 1.76, "volume_Å³": 14.4, "moment_μB": 0.0}, "at_the_start": {"neighbours": {"Al": {"count": 3, "shortest_Å": 3.09, "mean_Å": 3.2}, "N": {"count": 5, "shortest_Å": 2.2, "mean_Å": 2.44}, "Ti": {"count": 8, "shortest_Å": 3.22, "mean_Å": 3.53}}, "charge_e": 2.02, "volume_Å³": 14.4, "moment_μB": 0.0, "cell's_moment_μB": 0.6, "atoms_near": "N 0.85 1.16 1.66; N -2.26 0.06 -0.09; N -0.01 -2.16 -0.90; N -0.30 1.96 -1.70; N 0.30 -1.71 2.17; Al -1.60 0.71 -2.55; N 1.53 -0.04 -2.74; Al 0.50 -1.58 -2.68; Ti 1.76 1.86 -1.95; Ti -0.38 -3.12 0.91; Ti 0.40 -0.03 3.27; Al -1.79 -2.29 -1.68; N 3.09 -0.84 1.02; Ti 2.73 0.96 1.87; Ti -0.28 2.56 2.38"}}}, {"hop": 2, "cell": 1, "between_sites_of": "Ti", "no_binding": "Beside the vacancy the guest led to an arrangement that is lower for the host's own atom too, and that gain would count as binding.", "doubts": ["Some of these results are doubtful; see the notes after them."], "barrier_eV": {"r²SCAN": 0.59, "PBEsol": 0.35, "RPBE": 0.53}, "end_over_start_eV": {"r²SCAN": -0.11, "PBEsol": -0.25, "RPBE": -0.11}, "substitution_energy_eV": {"r²SCAN": -0.24, "PBEsol": -0.05, "RPBE": -0.17}, "barrier_of_the_host's_own_atom_eV": {"r²SCAN": 0.92, "PBEsol": 0.98, "RPBE": 0.81}, "log10_of_the_hop's_rate_per_s": {"100 °C": {"r²SCAN": 4.9, "PBEsol": 8.1, "RPBE": 5.7, "spread": 3.2}, "400 °C": {"r²SCAN": 8.7, "PBEsol": 10.5, "RPBE": 9.1, "spread": 1.8}}, "host_settled_by_eV": {"r²SCAN": 0.12}, "in_r²SCAN": {"with_no_vacancy": {"distance_from_the_site_Å": 0.2, "neighbours": {"Al": {"count": 3, "shortest_Å": 2.82, "mean_Å": 3.14}, "N": {"count": 4, "shortest_Å": 2.27, "mean_Å": 2.33}, "Ti": {"count": 9, "shortest_Å": 3.1, "mean_Å": 3.49}}, "charge_e": 1.88, "volume_Å³": 14.4, "moment_μB": 0.0}, "at_the_start": {"neighbours": {"Al": {"count": 2, "shortest_Å": 2.82, "mean_Å": 2.93}, "N": {"count": 4, "shortest_Å": 2.2, "mean_Å": 2.4}, "Ti": {"count": 8, "shortest_Å": 3.1, "mean_Å": 3.49}}, "charge_e": 1.86, "volume_Å³": 15.1, "moment_μB": 0.0, "atoms_near": "N 1.39 0.35 1.67; N -1.31 1.72 0.75; N -0.42 1.02 -2.05; N 2.08 -1.82 -0.16; Al -1.51 -2.33 -0.48; Al 2.85 -0.52 0.92; Ti -0.86 2.76 -1.11; Ti 1.05 -2.69 -1.50; Ti -0.72 -0.64 -3.17; Ti -1.68 1.05 2.77; N -0.89 -0.64 3.29; Al -3.13 1.69 0.27; N 0.33 -2.87 2.11; Ti 1.16 -1.03 3.22"}, "at_the_top": {"neighbours": {"Al": {"count": 3, "shortest_Å": 2.83, "mean_Å": 3.01}, "N": {"count": 5, "shortest_Å": 2.23, "mean_Å": 2.52}, "Ti": {"count": 5, "shortest_Å": 3.06, "mean_Å": 3.18}}, "charge_e": 1.85, "volume_Å³": 14.6, "moment_μB": 0.0, "atoms_near": "N -1.04 1.00 -1.70; N 0.64 0.20 2.25; N 1.55 -1.87 0.40; N -1.73 1.58 1.15; Al 2.28 -0.62 1.55; Al -1.93 -2.23 0.15; N 1.67 1.89 -1.58; Ti -1.36 2.67 -0.61; Ti 0.59 -2.85 -0.96; Ti -1.27 -0.89 -2.71; N 0.67 -1.58 -2.63; Ti -1.24 0.68 2.85; Al 2.29 2.29 0.24; Ti 0.13 2.05 -2.79; N 3.38 0.76 0.81; N 1.17 2.97 1.57"}, "moving_most_across_the_top": "the guest", "at_the_end": {"neighbours": {"Al": {"count": 5, "shortest_Å": 2.93, "mean_Å": 3.15}, "N": {"count": 7, "shortest_Å": 2.15, "mean_Å": 2.57}, "Ti": {"count": 6, "shortest_Å": 3.03, "mean_Å": 3.43}}, "charge_e": 1.98, "volume_Å³": 13.5, "moment_μB": 0.0}, "jump_Å": 3.11, "neighbours_left_behind": 9, "other_atoms_that_moved_over_1_Å": ["Ti 1.3", "N 1.0"], "band": [[0.0, 0.0], [0.0, 0.09], [0.1, 0.19], [0.4, 0.45], [0.7, 0.58], [1.1, 0.52], [1.7, 0.28], [2.1, 0.15], [2.7, -0.06], [3.1, -0.16]], "moved_with_spin": false, "rise_in_the_cell's_pressure_from_start_to_top_GPa": 0.04, "estimated_change_at_a_relaxed_volume_eV": {"barrier": 0.0}}, "notes_on_the_results": {"doubts": ["At the start, a host atom lies over 1 Å from its place in the hop of the host's own atom."]}}, {"hop": 3, "cell": 2, "between_sites_of": "Ti", "no_barrier": "The guest hardly rests at its start, as its path rises by under 0.05 eV, on the band or in the single points.", "no_binding": "The pair falls from its start with hardly any barrier, so that is no resting place.", "substitution_energy_eV": {"r²SCAN": 0.36, "PBEsol": 0.49, "RPBE": 0.35}, "barrier_of_the_host's_own_atom_eV": {"r²SCAN": 0.62, "PBEsol": 0.72, "RPBE": 0.52}, "vacancy's_formation_energy_with_no_guest_eV": {"r²SCAN": 2.84, "PBEsol": 3.07, "RPBE": 2.36}, "in_r²SCAN": {"with_no_vacancy": {"distance_from_the_site_Å": 0.7, "neighbours": {"Al": {"count": 2, "shortest_Å": 2.93, "mean_Å": 3.21}, "N": {"count": 7, "shortest_Å": 2.19, "mean_Å": 2.41}, "Ti": {"count": 8, "shortest_Å": 2.72, "mean_Å": 3.14}}, "charge_e": 1.93, "volume_Å³": 12.0, "moment_μB": 0.1, "cell's_moment_μB": 1.1}, "at_the_start": {"neighbours": {"Al": {"count": 2, "shortest_Å": 3.01, "mean_Å": 3.26}, "N": {"count": 6, "shortest_Å": 2.17, "mean_Å": 2.34}, "Ti": {"count": 7, "shortest_Å": 2.76, "mean_Å": 3.13}}, "charge_e": 1.92, "volume_Å³": 13.1, "moment_μB": 0.1, "cell's_moment_μB": 0.8, "atoms_near": "N 0.35 1.65 -1.38; N -0.01 -2.10 -0.59; N -1.47 1.63 0.71; N 1.02 1.24 1.78; N -1.92 -0.37 -1.51; N -2.08 -0.71 1.26; Ti -1.09 0.61 2.46; Ti -1.95 -2.16 0.03; Ti 0.03 2.94 0.16; Al 2.74 0.87 0.90; Ti -0.96 1.01 -2.71; Ti -0.62 -1.94 -2.38; N -0.01 -1.33 2.91; Ti -3.22 0.62 0.11; Al 1.43 -0.19 3.19; N 0.16 -0.48 -3.53"}}}, {"hop": 4, "cell": 3, "between_sites_of": "Ti", "doubts": ["Some of these results are doubtful; see the notes after them."], "barrier_eV": {"r²SCAN": 0.28, "PBEsol": 0.41, "RPBE": 0.27}, "end_over_start_eV": {"r²SCAN": 0.25, "PBEsol": 0.39, "RPBE": 0.22}, "substitution_energy_eV": {"r²SCAN": 0.17, "PBEsol": 0.1, "RPBE": 0.09}, "binding_to_the_vacancy_eV": {"r²SCAN": 0.98, "PBEsol": 1.07, "RPBE": 0.87}, "activation_over_the_host's_own_atom_eV": {"r²SCAN": -1.28, "PBEsol": -1.11, "RPBE": -1.17}, "barrier_of_the_host's_own_atom_eV": {"r²SCAN": 0.59, "PBEsol": 0.45, "RPBE": 0.56}, "vacancy's_formation_energy_with_no_guest_eV": {"r²SCAN": 2.75, "PBEsol": 3.31, "RPBE": 2.3}, "log10_of_the_hop's_rate_per_s": {"100 °C": {"r²SCAN": 9.1, "PBEsol": 7.4, "RPBE": 9.3, "spread": 1.9}, "400 °C": {"r²SCAN": 11.0, "PBEsol": 10.1, "RPBE": 11.1, "spread": 1.0}}, "in_r²SCAN": {"with_no_vacancy": {"distance_from_the_site_Å": 0.1, "neighbours": {"Al": {"count": 4, "shortest_Å": 2.88, "mean_Å": 2.98}, "N": {"count": 7, "shortest_Å": 2.19, "mean_Å": 2.43}, "Ti": {"count": 6, "shortest_Å": 2.92, "mean_Å": 3.37}}, "charge_e": 1.98, "volume_Å³": 12.0, "moment_μB": 0.0, "cell's_moment_μB": 0.2}, "at_the_start": {"neighbours": {"Al": {"count": 4, "shortest_Å": 3.01, "mean_Å": 3.04}, "N": {"count": 7, "shortest_Å": 2.21, "mean_Å": 2.49}, "Ti": {"count": 7, "shortest_Å": 3.25, "mean_Å": 3.57}}, "charge_e": 2.06, "volume_Å³": 13.1, "moment_μB": 0.0, "cell's_moment_μB": 0.4, "atoms_near": "N -0.08 1.82 -1.25; N -0.46 -1.88 -1.19; N 1.27 -0.13 1.88; N 2.36 0.67 -0.48; N -1.09 1.67 1.51; N -2.62 -0.10 -0.29; Al 2.37 1.30 1.33; Al -0.17 -0.83 2.92; Al -1.20 2.80 -0.11; N -1.62 -1.67 1.97; Al -2.18 -1.40 -1.65; Ti 1.88 2.39 -1.14; Ti -1.01 -3.09 0.48; Ti -2.84 1.12 1.31; Ti 0.38 -1.25 -3.30"}, "at_the_top": {"neighbours": {"Al": {"count": 3, "shortest_Å": 3.01, "mean_Å": 3.3}, "N": {"count": 6, "shortest_Å": 2.22, "mean_Å": 2.41}, "Ti": {"count": 7, "shortest_Å": 3.06, "mean_Å": 3.34}}, "charge_e": 2.06, "volume_Å³": 13.4, "moment_μB": 0.0, "atoms_near": "N 1.71 1.42 0.03; N -1.59 -1.33 -0.90; N 0.30 0.49 2.20; N 1.01 -1.34 -1.80; N -0.87 2.21 -0.69; N -0.18 -2.65 0.64; Al 1.37 1.96 1.82; Ti -0.30 -2.70 -1.41; Ti -0.66 -0.65 -2.99; Ti 1.04 3.05 -0.65; Ti 1.39 -0.96 2.88; Ti -2.11 -2.44 0.93; N 2.61 -1.54 1.44; Al -1.22 -0.07 3.17; Al -3.21 -0.62 -1.21; Ti 3.23 1.07 -0.96"}, "moving_most_across_the_top": "Ti, 8.1 Å from the guest", "at_the_end": {"neighbours": {"Al": {"count": 3, "shortest_Å": 3.01, "mean_Å": 3.3}, "N": {"count": 6, "shortest_Å": 2.22, "mean_Å": 2.4}, "Ti": {"count": 7, "shortest_Å": 3.05, "mean_Å": 3.34}}, "charge_e": 2.06, "volume_Å³": 13.4, "moment_μB": 0.0, "cell's_moment_μB": 0.4}, "jump_Å": 1.26, "neighbours_left_behind": 6, "other_atoms_that_moved_over_1_Å": [], "band": [[0.0, 0.0], [0.1, 0.03], [0.4, 0.17], [0.8, 0.18], [1.1, 0.15], [1.2, 0.22], [1.2, 0.24], [1.3, 0.22]], "other_bands'_tops_eV": ["0.24 (to no well)"], "moved_with_spin": false, "rise_in_the_cell's_pressure_from_start_to_top_GPa": 0.34, "estimated_change_at_a_relaxed_volume_eV": {"barrier": -0.03}}, "notes_on_the_results": {"doubts": ["The motion across the top is chiefly that of other atoms, so the barrier of the hopping atom's own step may differ.", "The end lies under 0.05 eV below the top, on the band or in the single points, so the guest may fall straight back."]}}], "run_times": ["r²SCAN relaxations and elastic bands in our DFT code, for a hop into a vacancy, 4 runs (119 atoms): 36 to 44 s each on one H200.", "searches for lower electronic states, and single points in r²SCAN, PBEsol and RPBE, in our DFT code, 6 runs (119 to 120 atoms): 34 to 154 s each on one H200.", "a search for paths on the learned potential PET-MAD-S 1.6, 4 runs (119 atoms): 83 to 643 s each on 4 vCPUs (AMD EPYC, Intel Xeon).", "r²SCAN relaxations and elastic bands in our DFT code, for a hop into a vacancy, 4 runs (119 atoms): 17 to 46 s each on one H100.", "searches for lower electronic states, and single points in r²SCAN, PBEsol and RPBE, in our DFT code, 10 runs (119 to 120 atoms): 36 to 196 s each on one H100.", "r²SCAN relaxations in our DFT code, of a guest on the host's site, 4 runs (120 atoms): 114 to 191 s each on 8 vCPUs (AMD EPYC 9755).", "r²SCAN relaxation of an element's crystal in our DFT code, 2 runs (2 atoms): 12 to 22 s each on 8 vCPUs (AMD EPYC).", "PBEsol relaxation of an element's crystal in our DFT code, 2 runs (2 atoms): 8 to 14 s each on 8 vCPUs (AMD EPYC).", "RPBE relaxation of an element's crystal in our DFT code, 2 runs (2 atoms): 8 to 13 s each on 8 vCPUs (AMD EPYC)."]}